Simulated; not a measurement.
{"formula": "Nb6RhIr", "space_group": "Pm-3", "property": "orbital make-up of the electronic states", "method": {"name": "r²SCAN, with Löwdin's projections of the states", "program": "our DFT code", "known_error": "In our tests on 61 crystals, our DFT code and VASP agreed within 0.05 eV on a centre and 1 point on a share nine times in ten, but another choice of orbitals often changes a share by 10 to 60% of itself, and typically moves a centre by 0.1 eV, or by 0.3 for an early metal's d and 0.7 for a metal's p."}, "notes": ["Our DFT code projects the states on free atoms' orbitals, made orthogonal by Löwdin's method, and our own script averages over energy, so counts and shares are approximate.", "A shell's centre is the mean energy of the middle 80% of its filled states, over all its element's atoms, and its marks are the means around their 10% and 90% points. Its count includes its share of the bonds, so a formally empty shell has one too.", "Energies are from the Fermi level, and states are counted down to −12 eV, or −17 for Nb 4d. A shell may have gaps between its marks, so its centre is a mean and needn't be a level. Weight in a distant band can pull a mark far out, and the centre too.", "Densities of states are of both spins, and are converged to about 5%, except beside narrow peaks and in dips. Those at the Fermi level are averaged over about 0.1 eV, so beside a steep edge they take in its tail.", "The rest of the states lies in shells that aren't named, such as most elements' outer s, or in no orbital, as between the atoms. Most metals' empty p shells aren't projected on, so their neighbours' counts and shares take in part of that weight.", "These states are calculated without spin–orbit coupling, which would split Ir 5d."], "structure": {"cell": {"a": 5.149}, "sites": [["Nb", "6f", 0.2504, 0, 0.5], ["Rh", "1a", 0, 0, 0], ["Ir", "1b", 0.5, 0.5, 0.5]], "relaxed_in": "r²SCAN", "starting_structure": "a calculated one from the Open Quantum Materials Database"}, "values": {"filled_shells": {"Nb 4d": {"electrons_per_atom": 4.2, "centre_eV": -2.37, "lower_mark_eV": -4.6, "upper_mark_eV": -0.7}, "Rh 4d": {"electrons_per_atom": 8.1, "centre_eV": -3.26, "lower_mark_eV": -4.4, "upper_mark_eV": -1.4}, "Ir 5d": {"electrons_per_atom": 7.8, "centre_eV": -3.58, "lower_mark_eV": -4.7, "upper_mark_eV": -1.6}}, "states_at_the_fermi_level_per_eV_per_atom": 0.55, "mean_states_per_eV_per_atom_in_ranges_from_the_fermi_level": {"−1.5 to 0 eV": 0.93, "−0.3 to 0 eV": 0.49, "0 to 0.3 eV": 0.8, "0 to 1.5 eV": 0.94}, "shares_at_the_fermi_level_percent": {"Nb 4d": 75, "Rh 4d": 11, "Ir 5d": 6, "the rest": 8}, "states_at_the_fermi_level_per_eV_per_atom_of_its_element": {"Nb 4d": 0.55, "Rh 4d": 0.46, "Ir 5d": 0.27}}, "ground_state": {"method": "r²SCAN", "program": "our DFT code", "energy_above_hull_meV_per_atom": 0, "magnetic_order": "none"}, "notes_on_the_results": {"notes": ["Within 1.5 eV of the Fermi level the density of states, per eV and atom and averaged over about 0.1 eV, is highest (1.46) at −1.45 eV. It stays above half of that from −2.33 to −0.68 eV, which reaches beyond those 1.5 eV. Within 1.5 eV of the Fermi level it is lowest (0.48) at −0.10 eV."]}, "run_times": {"this_property": ["Our DFT code, r²SCAN single point with density of states (8 atoms, 7×7×7 k-mesh, 13×13×13 k-mesh for the density of states): 27 s on 4 vCPUs (AMD EPYC)."]}}